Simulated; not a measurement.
{"material": "Fm-3m Cu(110) on R3m KNO₃(11-20)", "family": "metals on semiconductors and insulators", "design": {"substrate": "KNO3", "film": "Cu", "fit": 1}, "method": "One abrupt interface between two stoichiometric slabs in vacuum, at 0 K, with the film strained to the substrate. Indices are on the axes of each space group's standard setting. Each crystal was relaxed beforehand in r²SCAN+rVV10 in VASP. The learned potential PET-MAD ranked its faces and endings, and with D3 chose the arrangement, and but for magnetic metals and some other magnets set the film's thinning and inner displacements and each slab's far face, which DFT holds as they are. r²SCAN+rVV10 in our DFT code (PAW, 480 eV, dipole correction) relaxed up to 6 Å on each side of the interface, and the same atoms of each slab alone, for up to three pairs of endings. The values are those of the pair with the highest work of separation less the cost of its two cuts, which is the potential's less what the bare slabs gain in DFT. Band edges are those of the unstrained bulk crystals in HSE06, plus any spin–orbit shift from r²SCAN in VASP, lined up by the atoms' potentials in each slab's middle, and followed to the interface along any field there.", "check_against_measurements": {"summary": "The barriers were compared with published measurements on 249 pairs, whatever face was measured and with a pair's two barriers related by its measured gap, and were 0.45 eV off for electrons and 0.53 for holes (root mean square), with the largest misses on wide gaps. Their differences between two substrates under one metal beat predicting none, though for electrons only narrowly without the gaps of over 5 eV, but those between two metals on one substrate didn't: they were 0.44 eV off against 0.38, though 70% of those measured at 0.2 eV or more had the right sign. The works were compared with those of 62 pairs, mostly from liquid drops on ceramics or glass and then raised by 28% (the median by which the solid metals' calculated surface energies exceed their liquids' measured surface tensions), and were 0.76 J/m² too high on average, most of all on nitrides, SiC and diamond, and their differences were worse than predicting none (1.04 against 0.54 J/m²). The dipole is unchecked. Where two metals' barriers were calculated to differ by 0.65 eV or more, the measured difference was typically a third of that, so a ranking of metals is the calculation's, and may not hold in real contacts. The 25 electron barriers that were calculated at 0.6 eV or less, with 1.5 eV or more for holes, were 0.5 eV too low on average. About a fifth of the library was added after this comparison: most of its magnets, ordered alloys and semimetals, every crystal of over 24 atoms, and those with Pr, Nd or a noble gas. Eleven electron barriers with those metals, seven of them Cr's, were then 0.77 eV off, or 0.43 without Cr on BN, which was 2.2 eV too low. Three more were stopped unfinished.", "properties": {"electron barrier": {"bar": "missed, with an error in a change of substrate of 0.63 eV, against a bar of 0.40 and 1.31 for predicting no change", "least_change_taken_as_resolved": "0.65 eV"}, "hole barrier": {"bar": "missed, with an error in a change of substrate of 0.80 eV, against a bar of 0.40 and 1.71 for predicting no change", "least_change_taken_as_resolved": "0.8 eV"}}, "failed": {"a barrier's change between two metals on one substrate": "an error of 0.44 eV, against a bar of 0.40 and 0.38 for predicting no change", "work of separation": "an error in a change of 1.04 J/m², against a bar of 0.45 and 0.54 for predicting no change"}}, "known_limit": "Against measurements of liquid metals on crystals with a gap, this method's works of separation did worse than predicting no change. They are those of ideal, clean faces, and can be many times the measured ones, above all on diamond, SiC and nitrides.", "warnings": ["Nothing tests how far the two crystals would react in time, or whether this interface could be grown. Other faces, endings or oxygen contents can give very different values."], "caution": "Some of these results are doubtful; see the notes after them.", "substrate": {"formula": "KNO3", "space_group": "R3m", "lattice_lengths_A": [5.436, 5.436, 8.236], "face": "(11-20)", "cells_in_the_ending": 1, "outer_planes_before_relaxing": "O, KNO at 1.1 Å, O at 2.2 Å, O at 2.7 Å", "on_the_relaxed_bare_face": "each element's outermost atom lies at a depth of 0.0 Å for O, 0.8 Å for K and 0.9 Å for N", "hse06_gap_eV": 5.05, "r2scan_rvv10_gap_without_spin_orbit_coupling_eV": 3.55, "spin_orbit_coupling_included": false, "bare_ionisation_energy_eV": 7.63, "bare_electron_affinity_eV": 2.57}, "film": {"formula": "Cu", "space_group": "Fm-3m", "lattice_lengths_A": [3.569, 3.569, 3.569], "face": "(110)", "cells_in_the_ending": 1, "outer_planes_before_relaxing": "Cu, Cu at 1.3 Å, Cu at 2.5 Å", "note": "The lattice lengths are the unstrained crystal's, and the bare levels the strained film's.", "bare_work_function_eV": 4.54}, "fit": "6 cells of Cu(110) on 2 of KNO₃(11-20), with [001] along [2-201], in 51.7 Å² and 130 atoms; the film is strained by −0.2% and −4.2% in the plane and +2.8% along its normal", "values": {"electron_barrier_eV": 0.5, "hole_barrier_eV": 4.56, "work_of_separation_J_per_m2": 0.44, "shortest_distance_across_A": 2.08, "interface_dipole_eV": 1.47}, "standard_errors": {"electron_barrier_eV": 0.2, "hole_barrier_eV": 0.2, "interface_dipole_eV": 0.2}, "definitions": {"electron_barrier_eV": "The substrate's conduction edge less the Fermi level.", "hole_barrier_eV": "The Fermi level less the substrate's valence edge.", "work_of_separation_J_per_m2": "The energy to part the interface into two relaxed slabs, with the film still strained.", "shortest_distance_across_A": "The shortest distance between an atom of the substrate and one of the film.", "interface_dipole_eV": "How far joining raises the film's levels against the substrate's, from where a common vacuum level puts them.", "standard_errors": "Rough allowances for tied endings, a field in a slab, charge in r²SCAN's bands or a semimetal's gap on the k-mesh. They aren't statistical, and leave out the method's own error."}, "search": ["the learned potential PET-MAD, with D3's dispersion, relaxed 32 placings, and has a work of separation of 0.69 J/m² for this one", "KNO₃ ends, before relaxing and in one cell of its face, in O, KNO at 1.1 Å, O at 2.2 Å, O at 2.7 Å"], "other_endings": [], "bonding": "shortest distance across 2.08 Å (Cu–O, the film's atom first); contacts within 1.17 times their covalent radii and 0.7 Å of both atoms' shortest: Cu–O 7.7 per nm² at 2.08–2.16 Å, Cu–K 3.9 per nm² at 3.10–3.56 Å", "structure": {"cell_A": [[-2.917, 6.199, 0.0], [-5.423, -6.199, 0.0], [0.0, 0.0, 44.8]], "symbols": "O K N O O O K N O O O K N O O O K N O O O K N O O O K N O O O K N O O O K N O O O K N O O O K N O O O K N O O O K N O O O K N O O O K N O O Cu Cu Cu Cu Cu Cu Cu Cu Cu Cu Cu Cu Cu Cu Cu Cu Cu Cu Cu Cu Cu Cu Cu Cu Cu Cu Cu Cu Cu Cu Cu Cu Cu Cu Cu Cu Cu Cu Cu Cu Cu Cu Cu Cu Cu Cu Cu Cu Cu Cu Cu Cu Cu Cu Cu Cu Cu Cu Cu Cu", "substrate_atoms": 70, "positions_from_the_learned_potential_A": [[-6.31, -1.62, 6.59], [-4.22, 0.01, 7.45], [-6.33, -2.46, 7.52], [-5.64, -3.5, 7.45], [-7.03, -2.25, 8.54], [-2.22, 0.82, 9.1], [-4.85, -3.17, 10.19], [-1.75, 0.39, 10.18], [-4.96, -0.42, 10.17], [-2.21, 0.8, 11.27], [-7.0, -2.28, 11.84], [-4.23, -0.07, 12.94], [-6.53, -2.7, 12.94], [-5.58, -3.52, 12.94], [-7.0, -2.28, 14.03], [-2.2, 0.82, 14.56], [-4.86, -3.17, 15.65], [-1.74, 0.4, 15.65], [-4.95, -0.42, 15.65], [-2.2, 0.82, 16.75], [-7.0, -2.28, 17.28], [-4.23, -0.07, 18.37], [-6.53, -2.7, 18.37], [-5.58, -3.52, 18.37], [-7.0, -2.28, 19.47], [-2.18, 0.79, 20.16], [-4.81, -3.15, 21.02], [-1.79, 0.32, 21.24], [-5.02, -0.43, 21.19], [-2.27, 0.75, 22.33], [-6.74, -2.38, 22.92], [-4.41, -0.32, 23.8], [-6.66, -2.81, 24.08], [-5.52, -2.96, 24.62], [-2.29, 3.16, 24.73], [-2.14, -1.62, 6.59], [-0.05, 0.01, 7.45], [-2.16, -2.46, 7.52], [-4.38, 2.7, 7.45], [-2.86, -2.25, 8.54], [-6.39, 0.82, 9.1], [-3.6, 3.03, 10.19], [-5.92, 0.39, 10.18], [-0.79, -0.42, 10.17], [-6.38, 0.8, 11.27], [-2.83, -2.28, 11.84], [-0.06, -0.07, 12.94], [-2.36, -2.7, 12.94], [-4.32, 2.68, 12.94], [-2.83, -2.28, 14.03], [-6.37, 0.82, 14.56], [-3.6, 3.03, 15.65], [-5.91, 0.4, 15.65], [-0.78, -0.42, 15.65], [-6.37, 0.82, 16.75], [-2.83, -2.28, 17.28], [-0.06, -0.07, 18.37], [-2.36, -2.7, 18.37], [-4.32, 2.68, 18.37], [-2.83, -2.28, 19.47], [-6.45, 0.82, 20.14], [-3.53, 2.99, 21.0], [-6.03, 0.32, 21.2], [-0.89, -0.56, 21.26], [-6.59, 0.59, 22.3], [-5.41, 3.28, 22.93], [-3.15, 5.91, 23.84], [-5.28, 3.22, 24.16], [-5.04, 2.13, 24.74], [-2.48, -1.9, 24.83], [-2.64, 0.55, 38.21], [-0.76, -0.49, 37.01], [-2.64, 0.55, 35.7], [-0.76, -0.49, 34.42], [-2.64, 0.55, 33.15], [-0.76, -0.49, 31.88], [-2.64, 0.55, 30.6], [-0.77, -0.48, 29.36], [-2.68, 0.57, 27.98], [-0.75, -0.47, 26.93], [-4.1, 3.65, 38.21], [-2.22, 2.61, 37.01], [-4.09, 3.65, 35.7], [-2.22, 2.61, 34.42], [-4.1, 3.65, 33.15], [-2.22, 2.61, 31.87], [-4.1, 3.64, 30.61], [-2.22, 2.6, 29.3], [-4.06, 3.63, 28.08], [-2.24, 2.62, 26.74], [-4.93, -0.49, 38.21], [-3.06, -1.52, 37.01], [-4.93, -0.49, 35.7], [-3.06, -1.52, 34.42], [-4.93, -0.49, 33.15], [-3.05, -1.52, 31.87], [-4.93, -0.49, 30.59], [-3.05, -1.5, 29.29], [-4.91, -0.49, 27.94], [-2.98, -1.57, 26.79], [-3.47, -3.59, 38.21], [-4.51, 1.58, 37.01], [-3.47, -3.58, 35.7], [-4.52, 1.58, 34.42], [-3.47, -3.59, 33.15], [-4.52, 1.58, 31.87], [-3.47, -3.58, 30.61], [-4.53, 1.56, 29.29], [-3.5, -3.59, 28.07], [-4.6, 1.64, 26.74], [-7.23, -1.52, 38.21], [-5.35, -2.55, 37.01], [-7.22, -1.52, 35.7], [-5.35, -2.55, 34.42], [-7.23, -1.52, 33.15], [-5.35, -2.55, 31.87], [-7.23, -1.53, 30.6], [-5.34, -2.53, 29.29], [-7.2, -1.55, 28.02], [-5.32, -2.59, 26.73], [-5.77, -4.62, 38.21], [-6.81, 0.55, 37.01], [-5.77, -4.62, 35.7], [-6.81, 0.55, 34.42], [-5.77, -4.62, 33.15], [-6.81, 0.54, 31.88], [-5.76, -4.61, 30.61], [-6.81, 0.53, 29.34], [-5.79, -4.6, 28.04], [-6.85, 0.53, 26.86]], "relaxed_positions_A": [[-6.31, -1.62, 6.59], [-4.22, 0.01, 7.45], [-6.33, -2.46, 7.52], [-5.64, -3.5, 7.45], [-7.03, -2.25, 8.54], [-2.22, 0.82, 9.1], [-4.85, -3.17, 10.19], [-1.75, 0.39, 10.18], [-4.96, -0.42, 10.17], [-2.21, 0.8, 11.27], [-7.0, -2.28, 11.84], [-4.23, -0.07, 12.94], [-6.53, -2.7, 12.94], [-5.58, -3.52, 12.94], [-7.0, -2.28, 14.03], [-2.2, 0.82, 14.56], [-4.86, -3.17, 15.65], [-1.74, 0.4, 15.65], [-4.95, -0.42, 15.65], [-2.2, 0.82, 16.75], [-7.0, -2.28, 17.28], [-4.23, -0.07, 18.37], [-6.53, -2.7, 18.37], [-5.58, -3.52, 18.37], [-7.0, -2.28, 19.47], [-2.18, 0.8, 20.07], [-4.79, -3.15, 21.13], [-1.77, 0.31, 21.15], [-4.98, -0.39, 21.13], [-2.23, 0.73, 22.24], [-6.79, -2.38, 22.84], [-4.43, -0.32, 23.84], [-6.68, -2.85, 24.01], [-5.54, -2.9, 24.56], [-2.3, 3.04, 24.65], [-2.14, -1.62, 6.59], [-0.05, 0.01, 7.45], [-2.16, -2.46, 7.52], [-4.38, 2.7, 7.45], [-2.86, -2.25, 8.54], [-6.39, 0.82, 9.1], [-3.6, 3.03, 10.19], [-5.92, 0.39, 10.18], [-0.79, -0.42, 10.17], [-6.38, 0.8, 11.27], [-2.83, -2.28, 11.84], [-0.06, -0.07, 12.94], [-2.36, -2.7, 12.94], [-4.32, 2.68, 12.94], [-2.83, -2.28, 14.03], [-6.37, 0.82, 14.56], [-3.6, 3.03, 15.65], [-5.91, 0.4, 15.65], [-0.78, -0.42, 15.65], [-6.37, 0.82, 16.75], [-2.83, -2.28, 17.28], [-0.06, -0.07, 18.37], [-2.36, -2.7, 18.37], [-4.32, 2.68, 18.37], [-2.83, -2.28, 19.47], [-6.42, 0.83, 20.05], [-3.52, 2.97, 21.09], [-6.01, 0.33, 21.13], [-0.87, -0.56, 21.14], [-6.61, 0.57, 22.2], [-5.5, 3.28, 22.86], [-3.16, 5.83, 23.85], [-5.31, 3.22, 24.1], [-5.08, 2.13, 24.67], [-2.46, -1.9, 24.77], [-2.65, 0.55, 38.23], [-0.77, -0.48, 37.04], [-2.64, 0.55, 35.72], [-0.77, -0.48, 34.45], [-2.65, 0.55, 33.18], [-0.77, -0.48, 31.89], [-2.65, 0.56, 30.59], [-0.78, -0.48, 29.36], [-2.69, 0.58, 27.93], [-0.75, -0.47, 26.91], [-4.11, 3.65, 38.23], [-2.23, 2.62, 37.04], [-4.1, 3.65, 35.72], [-2.23, 2.61, 34.45], [-4.11, 3.65, 33.18], [-2.23, 2.61, 31.88], [-4.11, 3.63, 30.6], [-2.23, 2.6, 29.29], [-4.08, 3.63, 28.06], [-2.26, 2.62, 26.69], [-4.94, -0.48, 38.23], [-3.06, -1.52, 37.04], [-4.94, -0.48, 35.72], [-3.06, -1.52, 34.45], [-4.94, -0.49, 33.18], [-3.06, -1.51, 31.87], [-4.94, -0.49, 30.58], [-3.06, -1.49, 29.28], [-4.93, -0.5, 27.9], [-3.0, -1.58, 26.76], [-3.48, -3.58, 38.23], [-4.52, 1.58, 37.04], [-3.48, -3.58, 35.72], [-4.52, 1.58, 34.45], [-3.48, -3.58, 33.18], [-4.53, 1.57, 31.87], [-3.48, -3.58, 30.59], [-4.54, 1.55, 29.28], [-3.51, -3.58, 28.04], [-4.61, 1.65, 26.72], [-7.23, -1.52, 38.23], [-5.36, -2.55, 37.04], [-7.23, -1.52, 35.72], [-5.36, -2.55, 34.45], [-7.23, -1.52, 33.18], [-5.36, -2.55, 31.88], [-7.24, -1.53, 30.59], [-5.36, -2.53, 29.29], [-7.2, -1.55, 27.98], [-5.33, -2.58, 26.69], [-5.78, -4.62, 38.23], [-6.82, 0.55, 37.04], [-5.77, -4.62, 35.72], [-6.82, 0.55, 34.45], [-5.78, -4.62, 33.18], [-6.82, 0.54, 31.89], [-5.77, -4.6, 30.59], [-6.82, 0.53, 29.33], [-5.8, -4.59, 28.01], [-6.86, 0.55, 26.83]], "largest_force_eV_per_A": 0.061}, "notes_on_the_results": {"warnings": ["The Fermi level has reached r²SCAN's own conduction band, whose carriers hold it back, so the barriers are less sure. The edges are read just behind the relaxed atoms.", "The joined cell has rearranged, moving an atom of O in KNO₃ by 1.3 Å, and another search could end elsewhere.", "The calculated cell of KNO₃ differs in shape from its measured one by over 5%, so the fit and the strains may not be the real crystal's."]}, "run_times": ["structure search with the learned potential PET-MAD and D3 (130 atoms): 371 s on 16 vCPUs (Intel Xeon).", "r²SCAN+rVV10 potentials and edges of a bulk crystal in our DFT code (5 atoms): 4 s on 16 vCPUs (AMD EPYC).", "HSE06 band edges of a bulk crystal in our DFT code (5 atoms): 14 s on 16 vCPUs (AMD EPYC).", "r²SCAN+rVV10 relaxation of a slab in our DFT code, 3 runs (60 to 130 atoms): 67 to 536 s each on 16 vCPUs (AMD EPYC, Intel Xeon).", "r²SCAN+rVV10 single point of a slab in our DFT code, 3 runs (60 to 130 atoms): 62 to 786 s each on 16 vCPUs (Intel Xeon)."]}